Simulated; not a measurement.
{"formula": "YSc5N6", "space_group": "C2/m", "property": "large polarons", "method": {"name": "r²SCAN, by Fröhlich's model and Feynman's solution of it, from the band masses, the Born charges and the vibrations at Γ", "program": "dft", "known_error": "In our tests on six simple semiconductors and halides, the electrons' coupling lay within 20% of the value that follows from measurements in five (listed by Devreese, arXiv:cond-mat/0004497) and was half of it in CuCl (whose measured phonon we took from memory), and holes, edges of d or f bands and compounds of Pb, Bi or Po weren't tested."}, "notes": ["Masses are in electron masses, at the polar phonons' energy from each band edge, and α is the Fröhlich coupling. The model leaves out short-range forces, which can trap a carrier whatever its α.", "Here k is in the reciprocal vectors of the cell that is given."], "caution": "Some of these results are doubtful; see the notes after them.", "values": {"electron_frohlich_coupling": null, "electron_polaron_binding_meV": null, "electron_polaron_mass_m_e": null, "hole_frohlich_coupling": 0.749, "hole_polaron_binding_meV": 58, "hole_polaron_mass_m_e": 0.54, "mean_longitudinal_polar_phonon_meV": 76}, "structure": {"cell": {"a": 5.6, "b": 9.701, "c": 5.595, "beta": 109.46}, "sites": [["Y", "2a", 0, 0, 0], ["Sc", "2d", 0, 0.5, 0.5], ["Sc", "4g", 0, 0.3337, 0], ["Sc", "4h", 0, 0.1689, 0.5], ["N", "4i", 0.2582, 0, 0.7446], ["N", "8j", 0.2434, 0.3284, 0.7453]], "relaxed_in": "r²SCAN", "starting_structure": "a calculated one from the Alexandria database"}, "ground_state": {"method": "r²SCAN", "program": "dft", "energy_above_hull_meV_per_atom": 39, "magnetic_order": "none"}, "notes_on_the_results": {"notes": ["ε∞ is 10.17 and ε₀ is 63.5, and 1/ε∞ − 1/ε₀, as a mean over directions, is 0.0825. The longitudinal polar modes that screen most lie at about 74 meV.", "Electrons, at the zone-boundary point k = (0, 1, 0): the conductivity mass is 0.25, and α uses ⟨√m⟩² = 0.29. Summed over the polar modes, α is 0.59, and with a mean phonon of 76 meV the length √(ħ/2mω) is 13.2 Å. The polaron is bound by 45.5 meV, and its mass is 0.28. With the band's anisotropy, the coupling is taken to add to the polaron's mass as α = 0.72 would in a round band. By direction and band, the masses run from about 0.17 to 1.2 or more, so one mass stands for them only roughly. None of these numbers for the electrons counts as a value, since in r²SCAN another valley at the zone-boundary point k = (0.5, 0.5, −0.5), or a flat stretch of the band, lies within 0.05 eV of their edge, and the model leaves that out.", "Holes, at Γ: the conductivity mass is 0.48, and α uses ⟨√m⟩² = 0.46, over 3 bands. Summed over the polar modes, α is 0.75, and with a mean phonon of 76 meV the length √(ħ/2mω) is 10.4 Å. The polaron is bound by 57.7 meV, and its mass is 0.54. By direction and band, the masses run from about 0.17 to 0.82 or more, so one mass stands for them only roughly.", "With so narrow a calculated gap, ε∞ and a light band's mass can be far off, and the polarons' values with them.", "The remaining notes are on the crystal's structure and ground state.", "In r²SCAN, a gap as narrow as this crystal's is often half the real one, or less."]}, "run_times": {"this_property": ["r²SCAN DFPT Γ-point phonons, permittivity and Born charges with their ground state (12 atoms, 180 k-points, 8×8×8 k-mesh for the density and further k-points of its own for the field's response): 1.9 min on 16 vCPUs (AMD EPYC).", "r²SCAN single point with band energies, 2 runs (12 atoms, 180 k-points, bands at 105 k-points): 7 to 8 s each on 16 vCPUs (AMD EPYC).", "r²SCAN single point with band energies, 2 runs (12 atoms, 180 k-points, bands at 8 k-points): 13 s each on 4 vCPUs (AMD EPYC).", "Together these used 36 vCPU-minutes."]}}